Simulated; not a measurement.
{"formula": "CrMnNi2", "space_group": "I4/mmm", "property": "magnetocrystalline anisotropy and orbital moments", "method": {"name": "r²SCAN with spin–orbit coupling, in the projected form, by second variation, summed by tetrahedra", "program": "dft", "known_error": "On 20 ferromagnetic metals in our tests, given their measured structures and orders, it had the measured easy direction for 16 and the anisotropy constant within a factor of two for 10, but another order can reverse its sign. r²SCAN has no unique form for spins that can tilt. On 60 random magnets with small cells, in the DFT code but with smearing, older PAW data and coarser k-meshes, the spin–orbit part in its multicollinear form, which we trust less, differed from the projected form's by a median of 21%, and had the other sign for 6. In the projected form, second variation came within 10% of self-consistent runs for 56 of the 58 of those that had both."}, "notes": ["In the calculated order, spins are opposed in all of the Cr–Mn pairs at 2.55 Å and in none at 3.60 Å. The real crystal's pattern can be another.", "The anisotropy is for 0 K, and includes the dipolar energy. We haven't tested the orbital moments against measurements.", "The remaining notes are on the crystal's structure and ground state.", "r²SCAN puts the magnetic metals Cr, Fe and Co too low in energy beside many of their compounds, so one that has been made can seem unstable, most of all where that element is among its competing phases.", "r²SCAN can give a metal moments that are too large, or that the real one lacks, and can choose the wrong order."], "values": {"anisotropy_constant_MJ_per_m3": -0.019, "anisotropy_energy_meV_per_magnetic_atom": -0.0028, "easy_plane_at_right_angles_to": "c", "direction_is_clear_of_the_k_point_error": false, "orbital_moments_μB": {"spins along c": {"Cr": -0.007, "Mn": 0.014}, "spins along a": {"Cr": 0.002, "Mn": 0.013}}}, "structure": {"cell": {"a": 3.609, "c": 7.201}, "sites": [["Cr", "2a", 0, 0, 0], ["Mn", "2b", 0, 0, 0.5], ["Ni", "4d", 0, 0.5, 0.25]], "relaxed_in": "r²SCAN", "starting_structure": "a calculated one from the Alexandria database"}, "ground_state": {"method": "r²SCAN", "program": "dft", "energy_above_hull_meV_per_atom": 20, "magnetic_order": "antiferromagnetic"}, "notes_on_the_results": {"notes": ["Spin–orbit coupling is added to the collinear state by second variation. In r²SCAN the spin moments within atomic spheres are Cr ±2.79, Mn ±3.47 μB. The magnetic atoms are taken to be those of Cr and Mn.", "The spins come out lying in the plane at right angles to c. Along c they cost 0.0028 meV per magnetic atom more, so K = −0.0191 MJ/m³, to within about 0.0363 from the k-points and how they are summed. K is too near its error, so which direction is easier isn't settled.", "In meV per magnetic atom, the energy along a less that along c is made of −0.094 from spin–orbit coupling in second variation with smearing, +0.011 from removing the smearing and +0.080 from the dipolar fields between the atoms (without a sample's shape). Half the change in each element's spin–orbit energy is Cr −0.016, Mn −0.026, Ni −0.048. That splits what two elements cause together equally between them, and would add up to the first part if second order were exact.", "Orbital moments are means over a site's atoms, projected on orthogonalised (Löwdin) atomic orbitals, in second variation, and positive where parallel to the atom's spin.", "The dipolar part is summed over the spin density of the run without spin–orbit coupling. It leaves out each atom's field on itself, taking an atom to be all the points that lie nearest to it. With touching spheres as the atoms, it would be +0.081 meV per magnetic atom, in place of +0.080.", "In its projected form, r²SCAN sees the spin density only along the direction that is being tested, so a tilt of the spins away from that direction has no exchange field.", "The finest k-mesh has 3,456 points. The directions' energies are summed on it by tetrahedra, which have no smearing but converge more slowly with the k-mesh. The density, the spin and orbital moments and the elements' shares have a Gaussian smearing of 0.1 eV. The PAW data and the cutoff, of 528 eV, are the defaults of the DFT code."]}, "run_times": {"this_property": ["r²SCAN single point (8 atoms, 432 k-points, spin-polarised): 14 s on 4 vCPUs (Intel Xeon).", "NumPy and SciPy, dipolar sum over the spin density: 3 s on 4 vCPUs (Intel Xeon).", "r²SCAN single point with force-theorem magnetic anisotropy, continued from the converged state (8 atoms, 432 k-points, 3,456-point k-mesh for the non-self-consistent bands, spin-polarised): 2.2 min on 4 vCPUs (Intel Xeon).", "Together these used 9.9 vCPU-minutes."]}}